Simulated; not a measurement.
{"formula": "Rb2MoO2S2", "space_group": "C2/c", "property": "phonon spectrum", "method": {"name": "harmonic phonons by finite displacements in r²SCAN+rVV10", "program": "The DFT code for the forces and phonopy 4.13 for the interpolation, with our own scripts for the force constants and sums", "known_error": "In our tests of r²SCAN on insulators without moments, the highest optical frequency at Γ, without any longitudinal shift, was typically 1.3% from the measured one (91 crystals) and the entropy at 298 K 1.2% (62), with nine in ten within about 6 and 4%, but one soft polar mode was 30% too low."}, "notes": ["The force constants are from frozen waves at 6 distinct wavevectors, on a superlattice that is at least 13 Å across.", "The LO–TO splitting is from Born charges and ε∞ found by perturbation theory with r²SCAN.", "The optical frequencies at Γ are without the shift of the longitudinal modes.", "The sums over the modes are given whether or not the crystal survives to each temperature, and leave out anharmonicity and thermal expansion.", "An instability between the calculated wavevectors could be missed, as could a weak one to a uniform strain.", "The Debye temperature is that of a Debye spectrum with the same mean frequency, and can lie far from the usual one, which rests on the sound waves.", "The dispersion's lines are in the reciprocal axes of the conventional cell, and run from Γ up to the wave that doubles the primitive cell. A point with * is interpolated, which is least sure for the lowest branches, and can make a real mode imaginary. At ζ = 0 the longitudinal modes have their shift for that direction.", "Wavevectors q are in the reciprocal axes of the conventional cell.", "The remaining notes are on the crystal's structure and ground state.", "The gap in r²SCAN+rVV10 is typically 20 to 30% too narrow, by our tests."], "structure": {"cell": {"a": 11.172, "b": 7.351, "c": 9.553, "beta": 118.86}, "sites": [["Rb", "8f", 0.2008, 0.0574, 0.3362], ["Mo", "4e", 0, 0.578, 0.25], ["O", "8f", 0.1474, 0.4446, 0.3231], ["S", "8f", 0.0139, 0.2442, 0.9453]], "relaxed_in": "r²SCAN+rVV10", "starting_structure": "a calculated one from the Materials Project"}, "values": {"has_imaginary_modes": false, "highest_frequency_cm-1": 912, "optical_frequencies_at_gamma_cm-1": [32, 54, 59, 74, 78, 78, 83, 86, 88, 98, 100, 101, 105, 108, 108, 111, 111, 115, 121, 126, 130, 190, 198, 241, 244, 270, 280, 290, 293, 311, 320, 463, 464, 474, 494, 855, 866, 877, 887], "highest_longitudinal_frequency_at_gamma_cm-1": 912, "frequencies_at_zone_boundary_cm-1": {"q = (0, 0, 1/2)": [22, 22, 35, 35, 56, 56, 76, 76, 83, 83, 86, 86, 98, 98, 105, 105, 110, 110, 114, 114, 118, 118, 126, 126, 194, 194, 243, 243, 276, 276, 293, 293, 316, 316, 468, 468, 497, 497, 862, 862, 883, 883], "q = (1/2, 1/2, 0)": [33, 39, 50, 54, 60, 64, 68, 70, 75, 79, 86, 86, 91, 93, 95, 103, 108, 110, 114, 115, 119, 122, 127, 129, 190, 199, 244, 247, 270, 280, 286, 293, 313, 322, 464, 477, 479, 483, 861, 863, 881, 907], "q = (1/2, 1/2, 1/2)": [35, 48, 49, 50, 54, 68, 68, 72, 74, 75, 82, 84, 92, 98, 100, 106, 107, 111, 114, 116, 117, 120, 123, 130, 193, 193, 242, 246, 275, 276, 293, 296, 316, 319, 466, 467, 483, 488, 858, 868, 887, 896], "q = (1, 0, 1/2)": [38, 38, 44, 44, 57, 57, 68, 68, 79, 79, 86, 86, 97, 97, 101, 101, 105, 105, 116, 116, 124, 124, 128, 128, 194, 194, 241, 241, 276, 276, 293, 293, 317, 317, 470, 470, 484, 484, 871, 871, 889, 889], "q = (1, 0, 0)": [40, 48, 49, 54, 54, 58, 63, 70, 76, 84, 86, 89, 94, 101, 102, 102, 103, 105, 114, 118, 119, 126, 126, 126, 191, 200, 240, 242, 270, 281, 289, 292, 312, 329, 464, 467, 475, 496, 863, 875, 889, 893]}, "dispersion_cm-1": {"(ζ, 0, 0)": {"ζ = 0": [0, 0, 0, 32, 54, 59, 74, 78, 80, 83, 86, 88, 98, 101, 101, 105, 108, 109, 111, 115, 121, 126, 130, 139, 190, 198, 242, 244, 270, 280, 290, 293, 311, 320, 463, 464, 474, 494, 866, 877, 887, 891], "ζ = 1/2*": [24, 30, 46, 50, 57, 62, 66, 71, 72, 81, 81, 86, 93, 94, 102, 107, 108, 110, 118, 121, 121, 124, 126, 132, 191, 199, 242, 243, 270, 280, 289, 292, 312, 324, 464, 466, 475, 496, 863, 876, 889, 891], "ζ = 1": [40, 48, 49, 54, 54, 58, 63, 70, 76, 84, 86, 89, 94, 101, 102, 102, 103, 105, 114, 118, 119, 126, 126, 126, 191, 200, 240, 242, 270, 281, 289, 292, 312, 329, 464, 467, 475, 496, 863, 875, 889, 893]}, "(0, ζ, 0)": {"ζ = 0": [0, 0, 0, 32, 54, 59, 74, 78, 79, 83, 88, 88, 98, 100, 105, 108, 108, 108, 111, 115, 121, 126, 128, 130, 192, 198, 241, 244, 270, 280, 290, 293, 312, 320, 463, 464, 483, 494, 855, 866, 877, 912], "ζ = 1/2*": [29, 39, 48, 54, 55, 66, 70, 75, 76, 77, 84, 89, 91, 96, 101, 102, 103, 109, 111, 115, 120, 122, 124, 130, 190, 199, 242, 246, 270, 280, 287, 294, 313, 322, 464, 476, 480, 483, 857, 869, 881, 906], "ζ = 1": [40, 48, 49, 54, 54, 58, 63, 70, 76, 84, 86, 89, 94, 101, 102, 102, 103, 105, 114, 118, 119, 126, 126, 126, 191, 200, 240, 242, 270, 281, 289, 292, 312, 329, 464, 467, 475, 496, 863, 875, 889, 893]}, "(0, 0, ζ)": {"ζ = 0": [0, 0, 0, 32, 54, 59, 74, 78, 79, 83, 86, 88, 98, 101, 103, 105, 108, 108, 111, 115, 121, 125, 126, 130, 190, 198, 241, 244, 270, 280, 290, 299, 311, 320, 463, 474, 494, 499, 860, 866, 877, 887], "ζ = 1/4*": [11, 16, 30, 33, 49, 60, 73, 80, 81, 83, 84, 87, 97, 102, 102, 105, 106, 111, 114, 116, 119, 120, 125, 129, 191, 197, 242, 244, 272, 279, 291, 297, 313, 319, 465, 472, 496, 498, 860, 864, 879, 886], "ζ = 1/2": [22, 22, 35, 35, 56, 56, 76, 76, 83, 83, 86, 86, 98, 98, 105, 105, 110, 110, 114, 114, 118, 118, 126, 126, 194, 194, 243, 243, 276, 276, 293, 293, 316, 316, 468, 468, 497, 497, 862, 862, 883, 883]}}, "density_of_states": {"bin_width_cm-1": 50, "percent_of_modes": [8, 26, 23, 5, 5, 10, 5, 0, 0, 9, 0, 0, 0, 0, 0, 0, 0, 9, 1]}, "mean_frequency_cm-1": 242, "mean_frequency_by_element_cm-1": {"Rb": 80, "Mo": 259, "O": 418, "S": 218}, "debye_temperature_of_the_mean_frequency_K": 463, "widest_gap_cm-1": 350, "branch_groups": [{"branches": 24, "range_cm-1": [0, 139], "kinetic_energy_percent": {"Rb": 50, "S": 26, "Mo": 14}}, {"branches": 2, "range_cm-1": [190, 200], "kinetic_energy_percent": {"S": 86, "Mo": 10}}, {"branches": 2, "range_cm-1": [240, 247], "kinetic_energy_percent": {"O": 51, "S": 25, "Mo": 23}}, {"branches": 4, "range_cm-1": [270, 300], "kinetic_energy_percent": {"O": 81, "S": 16}}, {"branches": 2, "range_cm-1": [311, 329], "kinetic_energy_percent": {"O": 88}}, {"branches": 4, "range_cm-1": [463, 505], "kinetic_energy_percent": {"S": 68, "Mo": 29}}, {"branches": 4, "range_cm-1": [855, 912], "kinetic_energy_percent": {"O": 85, "Mo": 15}}], "zero_point_energy_meV_per_atom": 44.9, "vibrational_free_energy_meV_per_atom": {"50 K": 44, "100 K": 39, "200 K": 18, "298 K": -13, "600 K": -146, "1000 K": -380}, "vibrational_entropy_J_per_K_mol_atoms": {"50 K": 5.7, "100 K": 13.9, "200 K": 25.7, "298 K": 33.8, "600 K": 49.7, "1000 K": 62.1}, "isochoric_heat_capacity_J_per_K_mol_atoms": {"50 K": 8.9, "100 K": 14.6, "200 K": 19.3, "298 K": 21.4, "600 K": 23.7, "1000 K": 24.5}, "isochoric_specific_heat_at_298_K_J_per_g_K": 0.413, "mean_on_site_force_constant_N_per_m": {"Rb": 36, "Mo": 750, "O": 250, "S": 134}, "rms_displacement_along_one_axis_at_298_K_Å": {"Rb": 0.155, "Mo": 0.128, "O": 0.156, "S": 0.153}, "rms_displacement_along_one_axis_at_0_K_Å": {"Rb": 0.054, "Mo": 0.042, "O": 0.07, "S": 0.063}, "rms_displacement_by_axis_at_298_K_Å": {"Rb": {"a": 0.163, "b": 0.151, "c": 0.16}, "Mo": {"a": 0.142, "b": 0.119, "c": 0.134}, "O": {"a": 0.165, "b": 0.155, "c": 0.157}, "S": {"a": 0.176, "b": 0.144, "c": 0.142}}}, "ground_state": {"method": "r²SCAN+rVV10", "program": "dft", "energy_above_hull_meV_per_atom": 0, "magnetic_order": "none"}, "notes_on_the_results": {"notes": ["The zone's boundary is listed only where a wave doubles the cell. The softest mode there has 48% of its kinetic energy on Rb, 26% on Mo and 18% on S, and moves the atoms mostly along a."]}, "run_times": {"this_property": ["r²SCAN+rVV10 single point, 100 runs: from 10 s (14 atoms, 96 k-points) to 42 s (28 atoms, 48 k-points) on 16 vCPUs, summing to 38 min.", "r²SCAN DFPT permittivity and Born charges with their ground state (14 atoms, 48 k-points, further k-points of its own for the field's response): 16 s on 16 vCPUs (AMD EPYC).", "phonopy, phonon spectrum and thermal properties from given force constants (14 atoms): 5 s on 4 vCPUs (AMD EPYC).", "phonopy, phonon density of states from given force constants (14 atoms): 3 s on 4 vCPUs (AMD EPYC).", "phonopy, phonon dispersion from given force constants (14 atoms): 2 s on 4 vCPUs (AMD EPYC).", "Together these used 10 vCPU-hours."]}}